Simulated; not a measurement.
{"formula": "La2Rh2In", "space_group": "Immm", "property": "orbital make-up of the electronic states", "method": {"name": "r²SCAN, with Löwdin's projections of the states", "program": "our DFT code", "known_error": "In our tests on 61 crystals, our DFT code and VASP agreed within 0.05 eV on a centre and 1 point on a share nine times in ten, but another choice of orbitals often changes a share by 10 to 60% of itself, and typically moves a centre by 0.1 eV, or by 0.3 for an early metal's d and 0.7 for a metal's p."}, "notes": ["Our DFT code projects the states on free atoms' orbitals, made orthogonal by Löwdin's method, and our own script averages over energy, so counts and shares are approximate.", "A shell's centre is the mean energy of the middle 80% of its filled states, over all its element's atoms, and its marks are the means around their 10% and 90% points. Its count includes its share of the bonds, so a formally empty shell has one too.", "Energies are from the Fermi level, and states are counted down to −12 eV, or −17 for La 5d, In 5s and In 5p. A shell may have gaps between its marks, so its centre is a mean and needn't be a level. Weight in a distant band can pull a mark far out, and the centre too.", "Densities of states are of both spins, and are converged to about 5%, except beside narrow peaks and in dips. Those at the Fermi level are averaged over about 0.1 eV, so beside a steep edge they take in its tail.", "The rest of the states lies in shells that aren't named, such as most elements' outer s, or in no orbital, as between the atoms. Most metals' empty p shells aren't projected on, so their neighbours' counts and shares take in part of that weight.", "The d shell of La is wide enough to take in part of the neighbours' states, so its weight in the filled states and at the Fermi level can be too high.", "The f shell of La is empty in the free atom, so its count is mixed in from other states, and its weight in the filled states and at the Fermi level depends much on the projection.", "These states are calculated without spin–orbit coupling, which would split In 5p."], "caution": "The crystal's structure or ground state is in some doubt; see the notes after the results.", "values": {"filled_shells": {"La 5d": {"electrons_per_atom": 2.1, "centre_eV": -2.17, "lower_mark_eV": -4.7, "upper_mark_eV": -0.3}, "La 4f": {"electrons_per_atom": 0.2, "centre_eV": -1.69, "lower_mark_eV": -3.0, "upper_mark_eV": -0.2}, "Rh 4d": {"electrons_per_atom": 8.4, "centre_eV": -2.18, "lower_mark_eV": -3.2, "upper_mark_eV": -1.1}, "In 5s": {"electrons_per_atom": 1.1, "centre_eV": -6.03, "lower_mark_eV": -6.6, "upper_mark_eV": -2.5}, "In 5p": {"electrons_per_atom": 2.0, "centre_eV": -2.27, "lower_mark_eV": -3.7, "upper_mark_eV": -0.3}}, "states_at_the_fermi_level_per_eV_per_atom": 0.69, "mean_states_per_eV_per_atom_in_ranges_from_the_fermi_level": {"−1.5 to 0 eV": 0.8, "−0.3 to 0 eV": 0.8, "0 to 0.3 eV": 0.63, "0 to 1.5 eV": 0.72}, "shares_at_the_fermi_level_percent": {"La 5d": 38, "Rh 4d": 27, "In 5p": 19, "La 4f": 5, "In 5s": 1, "the rest": 10}, "states_at_the_fermi_level_per_eV_per_atom_of_its_element": {"La 5d": 0.66, "La 4f": 0.078, "Rh 4d": 0.46, "In 5s": 0.048, "In 5p": 0.67}}, "structure": {"cell": {"a": 4.55, "b": 6.033, "c": 8.572}, "sites": [["La", "4i", 0, 0, 0.2971], ["Rh", "4g", 0, 0.2619, 0], ["In", "2b", 0, 0.5, 0.5]], "relaxed_in": "r²SCAN", "starting_structure": "a calculated one from the Alexandria database"}, "ground_state": {"method": "r²SCAN", "program": "our DFT code", "energy_above_hull_meV_per_atom": 49, "magnetic_order": "none"}, "notes_on_the_results": {"notes": ["Within 1.5 eV of the Fermi level the density of states, per eV and atom and averaged over about 0.1 eV, is highest (1.40) at the lower end of that range. Within 1.5 eV of the Fermi level it is lowest (0.47) at −0.85 eV.", "The remaining notes are on the crystal's structure and ground state.", "Another structure of this formula, one from the Materials Project in space group P4/mbm, lies 12 meV per atom below the crystal."]}, "run_times": {"this_property": ["Our DFT code, r²SCAN single point with density of states (5 atoms, 10×10×10 k-mesh, 18×18×18 k-mesh for the density of states): 33 s on 16 vCPUs (Intel Xeon)."]}}